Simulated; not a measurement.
{"film": "amorphous In–Ga–Zn oxide (In:Ga:Zn = 3:2:1)", "defect": "a doubly ionised oxygen vacancy", "series": "Oxygen vacancies in whole cells of amorphous In–Ga–Zn oxides, from film to film", "method": "Plane-wave PAW DFT in our DFT code, at the one k-point (¼, ¼, ¼) and at the film's own fixed lattice. r²SCAN found the structures, with the middle of a smooth cutoff at 330 eV in the searches and then at 540 eV. HSE06, DD-PBE0 and HISS are single points at those structures, at 510 eV. DD-PBE0 has 1/ε∞ = 0.267 of exact exchange, by the film's calculated ε∞, and HISS is a double range-separated hybrid. An even number of electrons was relaxed without spin, and then tested for a lower magnetic state in r²SCAN, but not in the hybrids. \"HSE06, relaxed\" has each structure converged again in HSE06. The search alone was at the k-point (½, ½, ½). A site is named by the metals about its O in the perfect film. A vacancy's site is the O's place that is left over when all O are matched to those by the least movement. The vacancy was relaxed at every O, and again with each near O halfway into it. Further starts came from a learned potential, which relaxed nine hard shakes at every O, and annealed the 16 lowest sites for 16 ps at up to 900 K. The neutral vacancy was relaxed at every O and about the lowest ionised forms, with metals drawn together, but had no anneal of its own, which may raise the level. A neutral form counts only if it keeps its electrons, though one that gives them to the conduction band may lie lower. A minimum or a hop wasn't kept if its atoms that move over 0.5 Å (16 or more, for a neutral form) form a chain across the cell, and so join their own images. A glass can relax for good when it's disturbed. So at low or limiting minima the defect was undone and the film relaxed, and any gain of over 0.05 eV was added back there, and at each minimum that is nearer to that film than to the first. That test can miss a gain, so a low site may still owe some of its depth to one. It can also find a gain that a form hadn't taken, which puts that form too high. A vacancy's O was put back in its own place and in other holes, 24 of them for the lowest sites. A minimum's chain across the cell was counted from the first film. But once the search had ended, up to two refused minima of charge +2 were tested further, if they lay over 0.05 eV under the lowest and had no chain as counted from a film that had relaxed for good. Each was kept if it stayed that low after more tests for a gain, and also after allowing for its change against plain vacancies in a cell four times as large. A gain that those tests found was also added back at any kept minimum that is nearer to its film than to every earlier one. The table's energies are r²SCAN single points at 540 eV on the search's structures. An O's lowest minimum may also be one that the search for hops came upon, and the low sites were searched hardest. The cell's lowest were relaxed again at 540 eV. A linear fit of ours, of the hybrids' energies to interatomic distances, then picked any further minima of charge +2 that a hybrid might put under the lowest, and up to three of those were converged too. One was passed over if it lay in another relaxed film, or if its own or a neighbour's undoing showed a gain in r²SCAN, or by that fit one of over half its depth in a hybrid. No value is the fit's. A formation energy has the Fermi level at the same method's conduction edge, with the atoms at rest, counts O from ½O₂ and H from ½H₂, and has Kumagai and Oba's correction for a charge's images, as the mean over the cell's converged structures at that charge. The level is the Fermi level at which the lowest forms that were found at the two charges tie, wherever they lie in the cell. It's counted from that edge, so one in the gap is negative. Lengths, charges and harmonic wavenumbers are r²SCAN's. In, Ga and Zn count as bonded to O within 2.65, 2.35 and 2.5 Å, and to H within 2.45, 2.2 and 2.25. A bond to O is broken or made if it passes that by 0.15 Å on both sides.", "film's_making": "The film is modelled by 8 cubic, periodic and stoichiometric cells of 174 atoms, with no surface and no hydrogen of their own. A learned potential cooled each from a melt, at 10 K/ps from 1,900 to 700 K, at no pressure. r²SCAN relaxed the cells to zero pressure, though a cube keeps a shear stress of about 1 GPa, and aged them: it put a vacancy (neutral, and +2) or a proton at each O, or a hydride beside each metal atom, relaxed, undid that and relaxed again, and kept any form that was over 0.04 eV lower with no O–O or metal–metal bond. A wider search can still find lower ones. A sputtered or ALD film isn't made so, and its structure may differ.", "known_errors": "In six cells of different compositions, r²SCAN's search for the ionised vacancy went on with more starts at every O, about 65% more hops and a longer anneal at 1,000 K, which lowered the lowest site in two, by 0.05 and 0.15 eV (2 and 10% of the long-range barrier). None of those cells was of lowered density. A minimum that is nearer to several relaxed films than to the first takes the greatest of their gains, which may be too much. At the search's own sites every method takes r²SCAN's gain, which the lowest has in about a third of the cells. Some of a site's depth in a hybrid may be a gain of the film's that r²SCAN lacks. The remaining tests were of defects at single sites in such films. Forms in five compositions were relaxed again in cells eight times as large, in r²SCAN at the lower cutoff and with no new search. Some bare vacancies then gave their electrons to the band, and fell by 0.4 to 1.5 eV (30% of r²SCAN's gap or more), so the small cell can hold forms that a film wouldn't. They were all three neutral ones whose filled level lay within 0.3 eV of the conduction edge, three of 13 from there to 0.7, and seven of nine at +1 within 0.6, but none of 13 deeper forms. With electrons kept at the defect, 39 levels moved by 0.05 eV (root mean square; 4% of that gap), and 81 formation energies by 0.06, but 20 others, in which more than five atoms move over 0.5 Å, by 0.18 (15%). At the same structures, 16 r²SCAN levels differed in VASP by 0.04 eV, and 40 formation energies by 0.07 (root mean squares; 3 and 5% of the gap). From each method's conduction edge, 29 levels lay on average 0.57 eV higher in r²SCAN than in the RPA with G₀W₀'s edge, and 0.40 higher in HSE06 (19 and 14% of G₀W₀'s gap). DD-PBE0's and HISS's differed from the RPA's by 2 and 5% of it (root mean squares), though their gaps are 17% wider.", "lab_check": "We found no measured thermodynamic level or formation energy of this defect in an amorphous film, so those and their trends with composition are unchecked. In crystalline ZnO, each method makes the vacancy deep, with no stable +1 charge, as is observed. Its filled level's depth there was 32% (1.0 eV) less than its absorption peak's energy in HSE06, which misses our bar of 0.8 eV, and 9 to 11% less in DD-PBE0 and HISS. With no bar set, 53 neutral vacancies' filled levels in amorphous InGaZnO₄ were compared with the mean optical depths of states in two sorts of transistor, which were put down to vacancies only by comparison with DFT. On average HSE06's were 17 and 31% too shallow, DD-PBE0's 36 and 13% too deep, and HISS's within 15%. HSE06's gap of amorphous InGaZnO₄ is 21% under measured ones, and DD-PBE0's and HISS's are 8 to 9% over.", "cell": {"name": "cell 5", "atoms": "In36 Ga24 Zn12 O102", "side_Å": 12.98, "film's_density_g/cm³": 6.15, "defects_per_cm³": "5e+20"}, "table_in_r²SCAN": {"columns": "the O that was taken out and its metals; after a plain relaxation, the O whose place is vacant, the furthest move of an atom in Å and the energy; and the energy of the lowest minimum that was found with the first O's place vacant. Energies are in eV, over the table's lowest.", "rows": ["72 In3GaZn 100 2.4 0.87 none", "73 In2Ga 97 1.7 0.44 0.75", "74 In2Ga 74 1.0 0.99 0.54", "75 In2GaZn 75 1.4 1.00 0.84", "76 In3 76 1.1 1.62 1.62", "77 In3Ga 123 1.6 0.84 1.33", "78 InGaZn 78 1.8 0.72 0.72", "79 Ga2Zn 79 1.2 1.44 1.38", "80 In3 80 0.4 1.41 1.20", "81 In3Ga 81 0.6 1.86 1.86", "82 InGa2Zn 82 0.9 1.60 1.44", "83 InGa2Zn 83 1.5 1.30 1.30", "84 In3 84 0.7 1.27 0.68", "85 In2Ga2 85 0.9 0.63 0.48", "86 InGaZn 86 1.6 1.19 1.19", "87 In2Ga 87 0.8 1.39 1.29", "88 In2GaZn 123 1.7 0.71 0.55", "89 In2Ga 89 0.8 0.20 0.03", "90 In2GaZn 90 1.0 0.94 0.94", "91 Ga2Zn 91 1.6 1.56 1.56", "92 InGaZn 120 2.7 1.39 1.55", "93 InGa2 93 1.3 1.27 1.27", "94 In2Ga2 141 2.2 0.47 0.81", "95 In2GaZn 145 2.7 0.27 2.19", "96 In2GaZn 96 1.1 1.80 1.27", "97 In3Zn 97 0.7 0.78 0.00", "98 In2Ga 98 0.9 1.85 1.26", "99 InGa2 99 1.3 1.26 1.21", "100 In3Zn 100 0.6 0.87 0.87", "101 In3Zn2 101 1.2 0.51 0.43", "102 In2GaZn 172 2.0 0.82 0.64", "103 In4 123 2.6 0.77 2.21", "104 In3Zn 104 0.6 1.70 1.70", "105 Ga2Zn 105 1.2 1.91 1.91", "106 In3Ga 106 0.8 1.57 1.57", "107 In3Zn 107 0.7 1.00 1.00", "108 In2Zn 108 0.6 1.23 1.23", "109 InGa2Zn 109 1.4 1.58 1.29", "110 InGaZn 110 0.7 0.95 0.95", "111 In2GaZn 111 1.3 0.89 0.83", "112 In2Ga 112 0.7 1.37 1.37", "113 In3Ga 117 1.5 0.31 0.38", "114 In2Ga 132 1.9 0.21 0.69", "115 Ga3 115 1.1 1.23 1.23", "116 In2Zn2 116 1.2 1.28 1.28", "117 In2GaZn 101 1.6 0.51 0.25", "118 In3Ga 121 1.7 0.67 1.16", "119 In2Ga 119 0.9 0.39 0.33", "120 In2Ga 120 0.8 1.06 0.96", "121 In2Ga 121 0.7 0.60 0.60", "122 InGa2 122 0.8 2.24 2.15", "123 In3Ga 123 0.9 0.71 0.71", "124 In3 141 1.4 0.69 1.90", "125 In4 125 0.9 1.17 1.16", "126 In3GaZn 126 0.6 0.56 0.56", "127 In2Ga 127 0.7 1.62 1.57", "128 InGaZn 171 3.1 0.47 none", "129 InGa2 129 0.8 2.40 2.40", "130 In3Ga 130 0.4 1.26 1.14", "131 InGa2 131 1.1 1.28 1.28", "132 InGa2 132 0.9 0.08 0.05", "133 In2Ga 133 0.9 1.92 1.92", "134 In2Zn2 134 0.7 1.58 1.25", "135 In3Ga 135 1.4 0.85 0.77", "136 In2Ga 79 1.8 1.44 1.75", "137 In2Ga2 145 2.8 0.27 1.83", "138 In2Zn2 138 0.5 2.42 2.42", "139 In2Ga 139 1.5 1.66 1.61", "140 In3Ga 140 0.7 2.08 2.08", "141 In2GaZn 141 0.7 0.45 0.45", "142 Ga3 142 1.5 1.05 1.05", "143 In2Ga 143 1.0 0.86 0.56", "144 InGaZn2 144 1.1 2.24 2.21", "145 InGaZn 145 0.7 0.27 0.27", "146 In2Ga 146 1.3 1.64 1.64", "147 In2Ga2 147 1.1 1.43 1.43", "148 In3 148 1.1 1.75 1.74", "149 In3Zn 149 0.7 2.10 1.97", "150 In3Zn 150 0.6 1.73 1.54", "151 In2Ga 151 1.1 1.85 1.57", "152 In3Zn 152 0.6 2.03 2.03", "153 In3Ga 153 0.7 1.16 1.16", "154 In2Zn2 154 1.0 1.34 1.34", "155 Ga2Zn 155 0.9 2.55 1.69", "156 InGa2Zn 156 1.1 1.55 1.28", "157 In3Zn 157 0.7 1.14 0.74", "158 In2GaZn 158 0.6 1.94 1.80", "159 In3 159 0.7 2.35 2.28", "160 GaZn2 160 1.2 1.32 1.32", "161 In2Ga2 161 1.0 1.16 1.16", "162 In3Ga 84 2.5 0.68 1.74", "163 In2GaZn 163 1.1 1.41 1.41", "164 In3Ga 164 1.0 0.81 0.80", "165 In3Ga 89 2.2 0.20 1.06", "166 In2Ga2 166 0.9 2.36 1.96", "167 InGaZn 167 1.0 2.08 2.08", "168 In2Zn2 168 1.3 0.52 0.52", "169 In2Ga 89 1.6 0.03 0.30", "170 InGa2 141 2.8 0.47 1.04", "171 InGaZn 171 0.8 0.47 0.47", "172 In2GaZn 172 0.7 0.82 0.49", "173 InGa2 173 0.8 1.48 1.30"], "after_a_plain_relaxation": {"mean_eV": 1.18, "standard_deviation_eV": 0.61, "mean_by_metals_eV": {"InGaZn": "0.94 at 8 sites", "In2GaZn": "0.96 at 12 sites", "In3Ga": "1.00 at 13 sites", "In2Ga2": "1.05 at 6 sites", "In2Ga": "1.08 at 18 sites", "InGa2": "1.31 at 8 sites", "In3Zn": "1.42 at 8 sites", "In2Zn2": "1.43 at 5 sites", "InGa2Zn": "1.51 at 4 sites", "In3": "1.52 at 6 sites", "Ga2Zn": "1.86 at 4 sites"}}}, "cell's_gap_eV": {"r²SCAN": 1.36, "HSE06": 2.47, "DD-PBE0": 3.33, "HISS": 3.4, "HSE06, relaxed": 2.52}, "lowest_at_charge_+2": [{"site": "O 97 (In3Zn)", "its_metals_in_the_perfect_film_(and_how_many_O_each_has)": "Zn at 2.03 Å (4 O), In at 2.14 Å (6 O), In at 2.17 Å (6 O), In at 2.22 Å (6 O)", "film's_change": {"furthest_move": "O by 1.98 Å", "move_over_0.5_Å": "12 O, 2 Ga and 1 In", "bonds_broken": "4 In–O and 5 Ga–O", "bonds_made": "5 In–O, 4 Ga–O and 1 Zn–O"}, "atoms_within_3.5_Å_xyz": "Zn 0.21 -1.73 -0.95; O 1.83 -0.50 -0.92; In -1.58 0.02 1.49; O -1.54 -1.54 0.09; In 1.99 0.44 1.00; O -1.50 1.94 0.69; O 1.46 2.09 -0.42; O 0.46 1.05 2.35; O -0.52 -1.19 -2.66; In -0.40 2.73 -1.15; O -1.92 1.54 -1.91; O 2.10 -1.86 1.54; O -0.66 -1.50 2.75; Ga -0.50 2.81 1.99", "formation_energy_eV": {"r²SCAN": 2.08, "HSE06": 2.21, "DD-PBE0": 2.99, "HISS": 3.29, "HSE06, relaxed": 2.21}}, {"site": "O 89 (In2Ga)", "its_metals_in_the_perfect_film_(and_how_many_O_each_has)": "Ga at 1.86 Å (4 O), In at 2.17 Å (6 O), In at 2.18 Å (6 O)", "film's_change": {"furthest_move": "O by 1.25 Å", "move_over_0.5_Å": "4 O, 1 In and 2 Ga", "bonds_broken": "2 In–O and 2 Ga–O", "bonds_made": "2 In–O and 3 Ga–O"}, "atoms_within_3.5_Å_xyz": "O -0.93 0.61 1.13; Ga -0.94 -1.32 0.52; O -1.19 -1.17 -1.31; Ga -1.33 1.87 -0.34; In 0.34 0.00 -2.33; O 0.07 1.89 -1.53; O 0.66 -2.26 0.75; In 0.93 1.35 2.33; O 1.51 2.51 0.68; O 2.90 -0.51 0.98; O 2.48 0.68 -1.81; Ga 1.86 -1.63 1.99; O 1.43 -2.07 -1.97; O 0.91 -0.51 3.11; O -2.16 -2.32 1.34; O -2.97 1.42 -1.04; Ga 2.63 2.18 -0.75", "formation_energy_eV": {"r²SCAN": 2.11, "HSE06": 2.24, "DD-PBE0": 3.01, "HISS": 3.34, "HSE06, relaxed": 2.3}}, {"site": "O 89 (In2Ga)", "its_metals_in_the_perfect_film_(and_how_many_O_each_has)": "Ga at 1.86 Å (4 O), In at 2.17 Å (6 O), In at 2.18 Å (6 O)", "film's_change": {"furthest_move": "In by 0.91 Å", "move_over_0.5_Å": "1 In, 3 O and 1 Ga", "bonds_broken": "2 In–O", "bonds_made": "1 In–O and 3 Ga–O"}, "atoms_within_3.5_Å_xyz": "O -0.97 1.06 1.35; O -1.12 -1.36 -1.39; In 0.27 0.07 -2.28; Ga -1.38 1.97 -0.22; O -0.01 1.95 -1.48; Ga -0.81 -2.40 0.12; O 0.88 -2.53 0.80; In 0.85 1.42 2.38; O 1.49 2.56 0.71; O 2.42 0.67 -1.76; O 2.89 -0.53 0.97; Ga 1.84 -1.60 2.03; O 0.88 -0.49 3.12; O 1.55 -2.25 -1.94; O -2.97 1.43 -1.00; Ga 2.62 2.19 -0.70", "formation_energy_eV": {"r²SCAN": 2.13, "HSE06": 2.21, "DD-PBE0": 2.98, "HISS": 3.27, "HSE06, relaxed": 2.26}}], "lowest_at_charge_0,_from_222_starts": [{"site": "O 169 (In2Ga)", "trapped_electrons": {"of_the_highest_filled_level": "In with 4 O has 21% (and gains 0.65 e), In with 5 O has 15% (and gains 0.44 e)", "closest_of_those_metals": "In–In at 2.78 Å, against 3.55 in the perfect film"}, "film's_change": {"furthest_move": "In by 0.84 Å", "move_over_0.5_Å": "1 In and 2 O", "bonds_broken": "2 In–O and 1 Ga–O", "bonds_made": "2 In–O and 2 Ga–O"}, "atoms_within_3.5_Å_xyz": "In 1.52 -0.46 0.62; In -1.18 -0.78 1.24; O 0.49 -1.43 -1.34; Ga -0.34 0.09 -2.12; O -0.47 1.77 -1.35; O 2.34 0.77 -0.95; O 1.92 1.78 1.36; In 1.30 2.62 -0.53; O -0.73 1.04 2.80; O -2.97 -1.41 0.39; O 1.81 -2.38 1.44; O -2.94 1.38 1.08; O -2.03 -0.34 -2.77", "formation_energy_eV": {"r²SCAN": 2.66, "HSE06": 2.36, "DD-PBE0": 2.4, "HISS": 2.73, "HSE06, relaxed": 2.36}}, {"site": "O 84 (In3)", "trapped_electrons": {"of_the_highest_filled_level": "In with 4 O has 17% (and gains 0.58 e), In with 5 O has 14% (and gains 0.45 e)", "closest_of_those_metals": "In–In at 3.02 Å, against 3.63 in the perfect film"}, "film's_change": {"furthest_move": "O by 0.63 Å", "move_over_0.5_Å": "2 O", "bonds_broken": "1 In–O, 1 Ga–O and 1 Zn–O", "bonds_made": "3 In–O and 1 Ga–O"}, "atoms_within_3.5_Å_xyz": "In 1.46 0.09 -0.72; In -0.40 -0.79 1.49; In -1.37 1.55 -0.37; O 0.28 -1.15 -2.27; O -0.64 -2.55 0.20; O -2.30 0.52 1.23; O 0.08 2.67 0.81; O 0.26 0.69 2.85; O -2.29 0.32 -1.91; O 2.75 0.99 0.76; Ga -0.74 -2.57 -1.65; O 1.82 1.95 -1.69; Ga 2.04 1.19 2.45", "formation_energy_eV": {"r²SCAN": 2.75, "HSE06": 2.57, "DD-PBE0": 2.63, "HISS": 3.09, "HSE06, relaxed": 2.57}}], "level_(+2/0)_from_the_conduction_edge_eV": {"r²SCAN": 0.29, "HSE06": 0.08, "DD-PBE0": -0.29, "HISS": -0.27, "HSE06, relaxed": 0.07}, "methods_agree_on_its_sign": false, "notes": ["The defect was undone at 51 minima of charge +2, and the film gained under 0.05 eV at each."], "run_times": ["rough r²SCAN relaxations of a search, in our DFT code, 130 runs (173 to 174 atoms): 57 to 1,863 s each on 4 vCPUs (AMD EPYC, Intel Xeon).", "relaxations with a learned potential, and not DFT, 2 runs (173 atoms): 59 to 67 s each on one shared H100.", "anneals by molecular dynamics, and relaxations with a learned potential, and not DFT, 2 runs (173 atoms): 313 to 376 s each on one shared H100.", "r²SCAN single points at the search's sites, with the search for lower states, in our DFT code, 7 runs (173 atoms): 42 to 113 s each on one H100.", "r²SCAN relaxation and single point, in our DFT code, 10 runs (173 to 174 atoms): 168 to 678 s each on 8 vCPUs (AMD EPYC, Intel Xeon).", "single points in HSE06, DD-PBE0, HISS, with the search for lower states, in our DFT code, 20 runs (173 to 174 atoms): 39 to 60 s each on one H100.", "HSE06 relaxation and single point, in our DFT code, 10 runs (173 to 174 atoms): 22 to 39 s each on one H100.", "single points in r²SCAN, HSE06, DD-PBE0, HISS, with the search for lower states, in our DFT code (174 atoms): 139 s on one H100.", "single points in HSE06, with the search for lower states, in our DFT code (174 atoms): 41 s on one H100.", "the whole cell's rough r²SCAN force constants, by finite differences, in our DFT code, 17 runs (173 atoms): 145 to 223 s each on one H100.", "r²SCAN saddle search and single point, in our DFT code, 10 runs (173 atoms): 222 to 895 s each on 8 vCPUs (AMD EPYC, Intel Xeon).", "HSE06 saddle search and single point, in our DFT code, 9 runs (173 atoms): 31 to 46 s each on one H100.", "the molecule O₂ in each method, in our DFT code (2 atoms): 291 s on 8 vCPUs (AMD EPYC)."]}